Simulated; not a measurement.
{"formula": "CeNiPuO6", "space_group": "P-31c", "property": "relaxed structure and formation energy", "method": {"name": "r²SCAN+U (U = 1 eV on Ce, 2.4 eV on Ni and 1 eV on Pu)", "program": "dft", "known_error": "On 18 oxides and halides of Np and Pu in our tests, each left out of the fit of its elements' energies, it missed measured formation enthalpies by 0.04 eV per atom on average, but, partly against estimated enthalpies, it put some halides 0.05 to 0.27 too low."}, "notes": ["A learned potential took the relaxation's first steps, and DFT finished it. No distortion of lower symmetry was looked for, except any that an order of spins or orbitals brings, so the crystal may be unstable against one.", "The values with spin–orbit coupling rest on a further run, with no atom moved and the spins started along c. All the others leave it out.", "The hull is built from a list of measured and predicted phases of these elements, in the same method. Most of those were relaxed by a learned potential and then loosely by DFT, which in a few left the potential's cell as it was.", "The energies of the metals with a U, and of O₂, F₂ and Cl₂, each have a shift that is fitted to measured formation enthalpies.", "The density takes Pu's mass number as 244.", "The formation energy is relative to Ce's fitted energy, Ni's fitted energy, Pu's fitted energy and O₂'s fitted energy.", "Our list of phases has no other structure of this formula, so none was compared.", "The moments on plutonium are the spins alone, without the orbital moment, which opposes the spin and is usually as large or larger. The real moments on plutonium, and their order, may be quite different, or they may vanish.", "Plutonium has no stable isotope, so this crystal is radioactive.", "The formation energy isn't corrected for spin–orbit coupling.", "In our tests on oxides, the gap in r²SCAN with a U missed measured ones by 0.5 eV on average, and was about as often too wide as too narrow.", "With spin–orbit coupling a gap in r²SCAN+U is usually too narrow, so it needn't be nearer the real one than the gap without.", "r²SCAN+U can choose the wrong magnetic order, or give one to a crystal that really has none."], "caution": "Some of these results are doubtful; see the notes after them.", "values": {"formation_energy_eV_per_atom": -2.576, "energy_above_hull_meV_per_atom": 164, "band_gap_eV": 1.39, "gap_is_direct": true, "least_direct_gap_eV": 1.39, "density_g_per_cm3": 7.45, "volume_Å3_per_atom": 13.34, "magnetic_order": "antiferromagnetic", "kind_of_order_is_decided_in_this_method": true, "net_moment_μB_per_formula_unit": 0.0, "band_gap_with_spin_orbit_eV": 1.08, "dimensions_of_bonding": 3, "is_polar": false, "nearest_neighbours_Å": {"Ni–O": 2.06, "Pu–O": 2.06, "Ce–O": 2.28}, "neighbours": {"Ce": "6 O at 2.28 Å [CeO₆ octahedron]", "Ni": "6 O at 2.06 Å [NiO₆ octahedron, angles 85 to 92°]", "Pu": "6 O at 2.06 Å [PuO₆ octahedron, angles 86 to 92°]", "O": "1 Pu at 2.06 Å, 1 Ni at 2.06 Å and 1 Ce at 2.28 Å"}, "shortest_distances_of_other_pairs_Å": {"Ni–Pu": 3.03, "Ce–Ni": 3.94, "Ce–Pu": 3.94}, "lowest_mixture_of_other_formulas": [{"formula": "CePuO4", "space_group": "R-3m", "share_of_atoms": 0.667, "formation_energy_eV_per_atom": -3.693, "structure_is_from": "Alexandria"}, {"formula": "Ni7O8", "space_group": "Fm-3m", "share_of_atoms": 0.238, "formation_energy_eV_per_atom": -1.166, "structure_is_from": "our own calculations"}, {"formula": "O2", "share_of_atoms": 0.095}], "energy_above_that_mixture_meV_per_atom": 164}, "structure": {"cell": {"a": 5.249, "c": 10.065}, "sites": [["Ce", "2b", 0, 0, 0], ["Ni", "2c", "1/3", "2/3", 0.25], ["Pu", "2d", "2/3", "1/3", 0.25], ["O", "12i", 0.0002, 0.3472, 0.636]], "relaxed_in": "r²SCAN+U (U = 1 eV on Ce, 2.4 eV on Ni and 1 eV on Pu)", "before_relaxation": {"source": "a calculated one from the Alexandria database", "space_group": "P-31c", "cell": {"a": 5.304, "c": 10.072}, "sites": [["Ce", "2b", 0, 0, 0], ["Ni", "2c", "1/3", "2/3", 0.25], ["Pu", "2d", "2/3", "1/3", 0.25], ["O", "12i", 0.0037, 0.3485, 0.6362]]}}, "notes_on_the_results": {"notes": ["Through its 6 O, Ce shares corners with 6 Ni and 6 Pu. Through its 6 O, Ni shares edges with 3 Pu, and corners with 6 Ce. Through its 6 O, Pu shares edges with 3 Ni, and corners with 6 Ce.", "Occupations of the f and d shells' natural orbitals, out of 1 for each spin, with U = 1 eV on Ce and 2.4 eV on Ni and 1 eV on Pu: Ce, 0.11 × 2, 0.09, 0.04 × 2, 0.03, 0.00 in both spins; Ni, majority 0.99 × 5 and minority 0.98 × 3, 0.16 × 2; Pu, majority 0.99, 0.98, 0.49 × 2, 0.35, 0.18 × 2 and minority 0.27, 0.25 × 2, 0.14 × 2, 0.09, 0.01. These 5f orbitals are found without spin–orbit coupling, which would mix them, so the real states are combinations of them.", "The electrons with a U may settle in several states, and this is the lowest that a search found in this cell.", "The band gap is direct, at L. The conduction bands are as low at M, to within 0.01 eV."]}, "run_times": {"relaxation_and_ground_state": ["The learned potential PET-OMat, first guess at the structure, which DFT may not use (18 atoms): 11 s on 4 vCPUs (AMD EPYC).", "r²SCAN+U single point, 13 runs (18 atoms): from 25 s (48 k-points, light settings) to 91 s (96 k-points, spin-polarised, light settings) on 4 vCPUs (Intel Xeon), summing to 13 min.", "r²SCAN+U single point, 12 runs (spin-polarised): from 27 s (36 atoms, 24 k-points, light settings) to 2.9 min (36 atoms, 48 k-points, light settings) on 16 vCPUs, summing to 13 min.", "r²SCAN+U search for the lowest filling of the orbitals, 2 runs (18 atoms, 12 k-points, spin-polarised, light settings): 34 s to 3.9 min each on 4 vCPUs (Intel Xeon).", "r²SCAN+U relaxation (18 atoms, 48 k-points, spin-polarised, 5 steps): 63 s on 16 vCPUs (Intel Xeon).", "r²SCAN+U single point with band energies, 2 runs (18 atoms, 196 k-points, spin-polarised): 42 s (bands at 12 k-points) and 83 s (bands at 37 k-points) on 16 vCPUs (Intel Xeon).", "r²SCAN+U single point with band energies (18 atoms, 32 k-points, bands at 9 k-points, spin-polarised): 88 s on 4 vCPUs (Intel Xeon).", "r²SCAN+U+SOC single point with band energies, 2 runs (18 atoms, 32 k-points): 2.3 min (bands at 9 k-points) and 17 min (with a search for the band edges over many further k-points) on 16 vCPUs (Intel Xeon).", "Together these used 11 vCPU-hours."]}}